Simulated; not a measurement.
{"formula": "Ba2CuAu3Sn4", "space_group": "P-4m2", "property": "relaxed structure and formation energy", "method": {"name": "r²SCAN", "program": "dft", "known_error": "On alloys and other crystals with few anions or none in our tests, it missed measured formation enthalpies by 0.05 eV per atom and volumes by 1.5% on average. Its competing phases and elements may have used any of our builds. Put on one zero, their energies agreed within 0.13 meV per atom in nine of ten, but about one magnetic run in fifty ended in another state."}, "notes": ["A learned potential took the relaxation's first steps, and DFT finished it. No distortion of lower symmetry was looked for, except any that an order of spins or orbitals brings, so the crystal may be unstable against one.", "The values with spin–orbit coupling rest on a further run, with no atom moved. All the others leave it out.", "The hull is built from a list of measured and predicted phases of these elements, in the same method. Most of those were relaxed by a learned potential and then loosely by DFT, which in a few left the potential's cell as it was.", "In our tests the cohesive energies of 22 transition metals missed by 0.4 eV per atom on average, and a compound carries its elements' errors in proportion.", "The states at the Fermi level are averaged over about 0.1 eV.", "A label such as Au1 counts that element's sites, in the structure's order.", "The formation energy is relative to bcc Ba, fcc Cu, fcc Au and grey Sn.", "Our list of phases has no other structure of this formula, so none was compared.", "r²SCAN puts grey tin, the reference for Sn, about 0.1 eV per atom too far below white tin, the metal (against the real difference in Mehl et al., arXiv:2010.07168). So a metal's formation energy can be about 0.1 eV too high for each Sn atom, as our fit to measured intermetallics also finds, with a wide scatter. That changes its energy above the hull only where elemental Sn is a competing phase."], "values": {"formation_energy_eV_per_atom": -0.568, "energy_above_hull_meV_per_atom": 23, "cohesive_energy_eV_per_atom": 3.7, "band_gap_eV": 0.0, "states_at_fermi_level_per_eV_per_atom": 0.4, "unenhanced_sommerfeld_coefficient_mJ_per_K2_per_mol_of_atoms": 0.94, "density_g_per_cm3": 9.07, "volume_Å3_per_atom": 25.7, "magnetic_order": "none", "formation_energy_with_spin_orbit_eV_per_atom": -0.577, "band_gap_with_spin_orbit_eV": 0.0, "states_at_fermi_level_with_spin_orbit_per_eV_per_atom": 0.4, "dimensions_of_bonding": 3, "is_polar": false, "nearest_neighbours_Å": {"Au–Sn": 2.74, "Cu–Sn": 2.74, "Ba–Cu": 3.62}, "neighbours": {"Ba": "2 Cu at 3.62 Å, 6 Au (2 at 3.62 and 4 at 3.65 Å) and 8 Sn (4 at 3.64 and 4 at 3.78 Å) [1 more Sn at 4.06 Å]", "Cu": "4 Sn at 2.74 Å, 4 Au at 3.37 Å and 4 Ba at 3.62 Å", "Au1": "4 Sn at 2.74 Å, 4 Cu at 3.37 Å and 4 Ba at 3.62 Å", "Au2": "5 Sn (1 at 2.77 and 4 at 2.83 Å) and 4 Ba at 3.65 Å", "Sn1 and Sn2": "4 Au at 2.83 Å, 4 Sn at 3.37 Å and 4 Ba at 3.78 Å [distorted cuboctahedron]", "Sn3": "2 Cu at 2.74 Å, 3 Au (2 at 2.74 and 1 at 2.77 Å) and 4 Ba at 3.64 Å [1 more Ba at 4.06 Å]"}, "lowest_mixture_of_other_formulas": [{"formula": "BaAu2Sn2", "space_group": "P4/nmm", "share_of_atoms": 0.5, "formation_energy_eV_per_atom": -0.641}, {"formula": "BaAuSn2", "space_group": "Cmcm", "share_of_atoms": 0.4, "formation_energy_eV_per_atom": -0.675, "structure_is_by_analogy": true}, {"formula": "Cu", "share_of_atoms": 0.1}], "energy_above_that_mixture_meV_per_atom": 23}, "structure": {"cell": {"a": 4.772, "c": 11.287}, "sites": [["Ba", "2g", 0, 0.5, 0.2407], ["Cu", "1a", 0, 0, 0], ["Au", "1b", 0.5, 0.5, 0], ["Au", "2g", 0, 0.5, 0.6354], ["Sn", "1c", 0.5, 0.5, 0.5], ["Sn", "1d", 0, 0, 0.5], ["Sn", "2g", 0, 0.5, 0.8811]], "relaxed_in": "r²SCAN", "before_relaxation": {"source": "a calculated one from the Alexandria database", "space_group": "P-4m2", "cell": {"a": 4.819, "c": 11.464}, "sites": [["Ba", "2g", 0, 0.5, 0.2399], ["Cu", "1a", 0, 0, 0], ["Au", "1b", 0.5, 0.5, 0], ["Au", "2g", 0, 0.5, 0.6377], ["Sn", "1c", 0.5, 0.5, 0.5], ["Sn", "1d", 0, 0, 0.5], ["Sn", "2g", 0, 0.5, 0.8819]]}}, "notes_on_the_results": {"notes": ["No lower state came from starting with parallel spins."]}, "run_times": {"relaxation_and_ground_state": ["The learned potential PET-MAD, first guess at the structure, which DFT may not use (10 atoms): 16 s on 4 vCPUs (Intel Xeon).", "r²SCAN single point, 5 runs (10 atoms): from 14 s (128 k-points, light settings) to 30 s (384 k-points) on 4 vCPUs (AMD EPYC), summing to 1.7 min.", "r²SCAN relaxation (10 atoms, 144 k-points, 5 steps): 14 s on 16 vCPUs (AMD EPYC).", "r²SCAN single point with band energies (10 atoms, 192 k-points, bands at 101 k-points): 19 s on 16 vCPUs (AMD EPYC).", "r²SCAN single point with density of states (10 atoms, 72 k-points, 576-point k-mesh for the density of states): 39 s on 4 vCPUs (AMD EPYC).", "r²SCAN+SOC single point with density of states (10 atoms, 72 k-points, 576-point k-mesh for the density of states): 34 s on 16 vCPUs (AMD EPYC).", "Together these used 28 vCPU-minutes."]}}